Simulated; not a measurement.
{"formula": "GdZn3N3", "space_group": "P6_3/mmc", "property": "band gap", "method": {"name": "HSE06, without phonons or spin–orbit coupling", "program": "dft", "known_error": "In our tests on 150 semiconductors to which it gave 1 to 4 eV, HSE06 missed the measured gap by 0.3 eV on average, and was up to about 1 eV too narrow in ionic ones."}, "notes": ["Whether the gap is direct is judged in the zone of the magnetic cell, which is twice as large as the crystal's primitive cell and folds its bands.", "HSE06 with spin–orbit coupling isn't set up here for magnets.", "The remaining notes are on the crystal's structure and ground state.", "r²SCAN can choose the wrong magnetic order, or give one to a crystal that really has none."], "values": {"band_gap_eV": 1.8, "gap_type": "direct", "least_direct_gap_eV": 1.8, "band_gap_with_spin_orbit_eV": null}, "structure": {"cell": {"a": 3.421, "c": 17.287}, "sites": [["Gd", "2a", 0, 0, 0], ["Zn", "2c", "1/3", "2/3", 0.25], ["Zn", "4f", "1/3", "2/3", 0.6336], ["N", "2d", "1/3", "2/3", 0.75], ["N", "4f", "1/3", "2/3", 0.082]], "relaxed_in": "r²SCAN", "starting_structure": "a calculated one, made by putting other elements into a structure from the Materials Project or the Crystallography Open Database and relaxing it with the learned potential PET-OMat"}, "ground_state": {"method": "r²SCAN", "program": "dft", "energy_above_hull_meV_per_atom": 0, "band_gap_eV": 0.92, "magnetic_order": "antiferromagnetic"}, "run_times": {"this_property": ["HSE06 single point with band energies (28 atoms, 18 k-points, bands at 1 k-point, spin-polarised): 57 s on 16 vCPUs (AMD EPYC)."]}}